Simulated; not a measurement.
{"formula": "Ta5Cu4Si4", "space_group": "I4/m", "property": "Bader charges", "method": {"name": "r²SCAN, with Bader's analysis of the density", "program": "our DFT code", "known_error": "In our tests on over 100 crystals, our DFT code's and VASP's mean charges of an element differed by 0.01 e in the median, and by about 0.3 e at most, in perchlorates, where our DFT code's match a calculation with all the electrons."}, "notes": ["Sites are numbered by element in the order of the structure's list, and are given only where an element's atoms differ by 0.05 e or more.", "A Bader charge is not an oxidation state: in a salt it's usually smaller, and in an alloy it also counts how the atoms share the space.", "Our own script averages the atoms' charges, and gives any maximum of the density on a bond between two like atoms of a non-metal or metalloid to those atoms.", "Electrons between the atoms, as in an electride, count as an atom's unless the density has a maximum there.", "The values leave out spin–orbit coupling."], "structure": {"cell": {"a": 10.111, "c": 3.593}, "sites": [["Ta", "2a", 0, 0, 0], ["Ta", "8h", 0.3044, 0.3707, 0], ["Cu", "8h", 0.104, 0.5817, 0], ["Si", "8h", 0.0589, 0.2532, 0]], "relaxed_in": "r²SCAN", "starting_structure": "a calculated one, made by putting other elements into a structure from the Materials Project or the Crystallography Open Database and relaxing it with the learned potential PET-OMat"}, "values": {"mean_charges_e": {"Ta": 0.95, "Cu": -0.28, "Si": -0.91}, "charges_of_unlike_sites_e": {"Ta1": 0.71, "Ta2": 1.01}, "mean_basin_volumes_Å3": {"Ta": 14.9, "Cu": 12.0, "Si": 15.3}}, "ground_state": {"method": "r²SCAN", "program": "our DFT code", "energy_above_hull_meV_per_atom": 0, "magnetic_order": "none"}, "run_times": {"this_property": ["Our DFT code, r²SCAN single point with Bader charges (13 atoms, 648 k-points): 23 s on 16 vCPUs (AMD EPYC)."]}}